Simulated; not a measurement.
{"formula": "CsGeF5", "space_group": "Imma", "property": "relaxed structure and formation energy", "method": {"name": "r²SCAN", "program": "dft", "known_error": "On oxides and halides in our tests, it missed measured formation enthalpies by 0.07 eV per atom and volumes by 1% on average. Its competing phases and elements may have used any of our builds. Put on one zero, their energies agreed within 0.13 meV per atom in nine of ten, but about one magnetic run in fifty ended in another state."}, "notes": ["A learned potential took the relaxation's first steps, and DFT finished it. No distortion of lower symmetry was looked for, except any that an order of spins or orbitals brings, so the crystal may be unstable against one.", "The hull is built from a list of measured and predicted phases of these elements, in the same method. Most of those were relaxed by a learned potential and then loosely by DFT, which in a few left the potential's cell as it was.", "A label such as F1 counts that element's sites, in the structure's order.", "The formation energy is relative to bcc Cs, diamond Ge and F₂ molecules.", "The gap of a halide in r²SCAN is typically 25 to 35% too narrow, by our tests."], "values": {"formation_energy_eV_per_atom": -2.859, "energy_above_hull_meV_per_atom": 28, "cohesive_energy_eV_per_atom": 4.14, "band_gap_eV": 6.42, "gap_is_direct": false, "least_direct_gap_eV": 6.44, "density_g_per_cm3": 3.91, "volume_Å3_per_atom": 18.25, "magnetic_order": "none", "dimensions_of_bonding": 3, "is_polar": false, "nearest_neighbours_Å": {"Ge–F": 1.76, "Cs–F": 3.02}, "neighbours": {"Cs": "9 F (8 at 3.02 to 3.05 and 1 at 3.48 Å) [2 more F at 4.13 Å]", "Ge": "6 F (4 at 1.76 and 2 at 1.93 Å) [GeF₆ octahedron]", "F1": "2 Ge at 1.93 Å (158° apart) and 1 Cs at 3.48 Å", "F2": "1 Ge at 1.76 Å and 2 Cs at 3.04 Å", "F3": "1 Ge at 1.76 Å and 2 Cs at 3.02 and 3.05 Å"}, "shortest_distances_of_other_pairs_Å": {"Ge–Ge": 3.79, "Cs–Cs": 3.82}, "lowest_mixture_of_other_formulas": [{"formula": "Cs2GeF6", "space_group": "Fm-3m", "share_of_atoms": 0.643, "formation_energy_eV_per_atom": -3.017, "structure_is_from": "the Materials Project"}, {"formula": "GeF4", "space_group": "Cmce", "share_of_atoms": 0.357, "formation_energy_eV_per_atom": -2.532, "structure_is_from": "our own calculations"}], "energy_above_that_mixture_meV_per_atom": -15}, "structure": {"cell": {"a": 7.585, "b": 8.263, "c": 8.155}, "sites": [["Cs", "4e", 0, 0.25, 0.7225], ["Ge", "4c", 0.25, 0.25, 0.25], ["F", "4e", 0, 0.25, 0.2961], ["F", "8g", 0.25, 0.0365, 0.25], ["F", "8i", 0.2108, 0.25, 0.0371]], "relaxed_in": "r²SCAN", "before_relaxation": {"source": "a calculated one from the Alexandria database", "space_group": "Imma", "cell": {"a": 7.774, "b": 8.344, "c": 8.274}, "sites": [["Cs", "4e", 0, 0.25, 0.7272], ["Ge", "4c", 0.25, 0.25, 0.25], ["F", "4e", 0, 0.25, 0.2916], ["F", "8g", 0.25, 0.0352, 0.25], ["F", "8i", 0.2165, 0.25, 0.036]]}}, "notes_on_the_results": {"notes": ["Through its 6 F, Ge shares corners with 2 Ge (Ge–F–Ge 158°). That count leaves out Cs.", "The crystal lies 28 meV per atom above another structure of this formula, one built by analogy with a form of RbCrF₅, in space group Pmc2_1. That structure has a formation energy of −2.886 eV per atom and 17.3 Å³ per atom, and is listed with 28 atoms in its primitive cell. On its own mesh of k-points, that structure's gap is 6.4 eV in r²SCAN.", "The GeF₄ in the mixture lies 4 meV per atom below a measured form, which is in space group I-43m (COD 1530188).", "The relaxed crystal is itself among the listed phases, one from Alexandria.", "No moments survive from a start with parallel spins.", "The band gap is indirect, from the zone-boundary point k = (0, 1, 0) to Γ. The least direct gap lies at Γ. Here k is in the reciprocal axes of the conventional cell."]}, "run_times": {"relaxation_and_ground_state": ["The learned potential PET-MAD, first guess at the structure, which DFT may not use (14 atoms): 22 s on 4 vCPUs (Intel Xeon).", "r²SCAN single point, 2 runs (14 atoms): 9 s (32 k-points, spin-polarised) and 11 s (192 k-points) on 4 vCPUs.", "r²SCAN relaxation (14 atoms, 32 k-points, 5 steps): 3 s on one H100 GPU.", "r²SCAN single point with band energies, 2 runs (14 atoms, 32 k-points): 7 s (bands at 22 k-points) and 19 s (bands at 51 k-points) on 4 vCPUs (Intel Xeon 6975P-C).", "Together these used 4.5 vCPU-minutes and 3 s of an H100."]}}